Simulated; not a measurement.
{"formula": "Eu", "space_group": "Im-3m", "property": "the elastic constants, and the bulk, shear and Young's moduli", "method": {"name": "small strains, starting from the crystal as relaxed in PBE", "program": "our DFT code", "run_in": "PBE", "as_run": ["Our DFT code strained the relaxed crystal, in PBE."], "in_general": "The cell is strained slightly along each independent direction, its atoms are relaxed, and the elastic constants are read from the stresses, in the ground state's own method and magnetic order. The moduli are Hill's means for a dense polycrystal at 0 K. They say how a perfect crystal gives at first, and nothing of when it yields or breaks. Our DFT code, VASP or ABINIT gives the forces and stresses, and our own scripts fit the constants to them. Outside our DFT code they also relax the atoms, and they correct VASP's stress for its cutoff."}, "notes": ["Our DFT code strained the relaxed crystal, in PBE."], "caution": "Some of these results are doubtful; see the notes after them.", "values": {"bulk_modulus_in_GPa": 14, "shear_modulus_in_GPa": 9, "Young's_modulus_in_GPa": 22}, "structure": {"cell": {"a": 4.384}, "sites": [["Eu", "2a", 0, 0, 0]], "relaxed_in": "PBE", "starting_structure": "a measured one from the Crystallography Open Database"}, "notes_on_the_results": {"notes": ["Elastic constants in GPa (atoms relaxed under strains of about 2%, averaged over magnetic domains): C₁₁ = 18.0, C₁₂ = 12.6, C₄₄ = 17.8.", "A polycrystal, by Hill's mean: bulk modulus 14.4 GPa, shear modulus 8.6 GPa, Young's modulus 21.6 GPa, Poisson's ratio 0.25. The crystal is so anisotropic that the mean is only a rough guide, since Reuss's and Voigt's bounds put the shear modulus between 5.5 and 11.8 GPa."]}, "run_times": {"this_calculation": ["Our DFT code, PBE relaxation in a fixed cell for the elastic constants, 7 runs (4 atoms, 2,166 k-points, spin-polarised): from 35 s (1 step) to 87 s (2 steps) on 16 vCPUs, summing to 6.9 min."]}}